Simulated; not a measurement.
{"formula": "K4Pu3HfTe8", "space_group": "R-3m", "property": "electric field gradients and quadrupole couplings", "method": {"name": "r²SCAN+rVV10", "program": "dft", "known_error": "In our tests on 74 crystals, none a known magnet or with a U, 83 quadrupole couplings lay typically 10% from the measured ones, but small ones can be far off, and in four salts with nearly degenerate d orbitals Fe's Mössbauer splittings were mostly 1.6 to 3 times too large."}, "notes": ["The gradients are for atoms at rest. Vzz is the tensor's principal value of largest size. A coupling is the size of eQVzz/h, for the isotope's tabulated quadrupole moment Q (Stone, IAEA, INDC(NDS)-0833, 2021). A site's number counts its element's sites in the structure's order.", "Spin–orbit coupling is left out, which can move the gradients at and beside Pu, Hf and Te. In our tests it moved some heavy elements' by next to nothing, and Bi's in Bi₂Se₃ by over half.", "The gradients are those of the magnetic state, whose order, uneven filling of the orbitals or slight distortion can give a site a gradient or an asymmetry that the structure's symmetry forbids. Where it makes a site's atoms differ, the largest is given. An NQR line leaves out the hyperfine field of that order, which would split it.", "The remaining notes are on the crystal's structure and ground state.", "A partly filled 5f shell has several states in r²SCAN, and a calculation can end in one that is up to 0.1 eV per atom above the lowest, with another gap and another ranking of the magnetic orders. In our tests, r²SCAN's volumes for metals with moments on plutonium ran from 6% too small to 10% too large.", "The ground state's moments on plutonium are the spins alone, without the orbital moments that spin–orbit coupling brings. The real moments on plutonium, and their order, may be quite different, and in many such metals they vanish.", "r²SCAN+rVV10 can give a metal moments that are too large, or that the real one lacks, and can choose the wrong order."], "caution": "Some of these results are doubtful; see the notes after them.", "values": {"sites": {"K1": {"Vzz_1e21_V_per_m2": -0.57, "asymmetry": 0.0, "Vzz_axis": "along c", "isotope": "39K", "quadrupole_coupling_size_MHz": 0.828, "highest_NQR_line_MHz": 0.414}, "K2": {"Vzz_1e21_V_per_m2": -0.95, "asymmetry": 0.59, "Vzz_axis": "at 40° to its shortest bond (to Te)", "isotope": "39K", "quadrupole_coupling_size_MHz": 1.39, "highest_NQR_line_MHz": 0.733}, "Pu": {"Vzz_1e21_V_per_m2": null}, "Hf": {"Vzz_1e21_V_per_m2": -1.73, "asymmetry": 0.0, "isotope": "177Hf", "quadrupole_coupling_size_MHz": 141, "highest_NQR_line_MHz": 30.2}, "Te1": {"Vzz_1e21_V_per_m2": 2.23, "asymmetry": 0.0}, "Te2": {"Vzz_1e21_V_per_m2": 12.2, "asymmetry": 0.06}}}, "structure": {"cell": {"a": 9.011, "c": 24.18}, "sites": [["K", "3a", 0, 0, 0], ["K", "9e", 0.5, 0, 0], ["Pu", "9d", 0.5, 0, 0.5], ["Hf", "3b", 0, 0, 0.5], ["Te", "6c", 0, 0, 0.24], ["Te", "18h", 0.1551, 0.8449, 0.5692]], "relaxed_in": "r²SCAN+rVV10", "starting_structure": "a calculated one from the Alexandria database"}, "ground_state": {"method": "r²SCAN+rVV10", "program": "dft", "energy_above_hull_meV_per_atom": 2, "magnetic_order": "ferromagnetic", "kind_of_order_is_decided_in_this_method": false}, "notes_on_the_results": {"notes": ["In 10²¹ V/m², Vzz comes out as +7.63 (asymmetry 0.97) at Pu. That isn't given as a value, since the f shell may be partly filled, and this calculation can't be relied on for which of its orbitals are filled.", "At Hf, Te1 and Te2, a coarser mesh of k-points may change the gradient by up to a quarter, or by 0.04 × 10²¹ V/m² where it is small.", "Where the asymmetry is near 1, Vzz's sign and axis say little.", "The remaining notes are on the crystal's structure and ground state.", "The magnetic order is undecided, since the lowest states are too close to rank with confidence.", "The ground state's Fermi level lies less than 0.1 eV above a gap of about 0.4 eV, with 1 electron between them for every 16 atoms. DFT can miss strong correlation in the 5f bands of plutonium, so the real states at the Fermi level may be quite different.", "Spin–orbit coupling takes the ground state's density of states at the Fermi level from 0.53 to 0.92 per eV per atom. So large a change may come from a sharp peak, and is then unreliable."]}, "run_times": {"this_property": ["r²SCAN+rVV10 single point with electric field gradients, 2 runs (16 atoms, spin-polarised): 2.3 min (7×7×7 k-mesh) and 2.6 min (196 k-points) on 16 vCPUs (Intel Xeon)."]}}